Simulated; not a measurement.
{"formula": "CuAs2O4", "space_group": "P4_2/mbc", "property": "thermal expansion", "method": {"name": "the quasi-harmonic approximation to first order (Grüneisen's relation), by finite displacements in r²SCAN", "program": "The DFT code for the forces and stresses, with our own scripts for the phonons and their sums", "known_error": "In our test of r²SCAN on 31 insulators without moments, mostly simple and all bonded in three dimensions, the mean coefficient near 300 K was typically 9% from the measured one, and nine in ten were within 20%, while the seven whose axes were compared, all uniaxial, were typically 1 × 10⁻⁶/K off along an axis and 4 at worst, which a crystal that expands more may exceed."}, "notes": ["The phonons are frozen waves at 2 special wavevectors, in supercells of up to 56 atoms, with the crystal pulled and pushed by up to 0.8%.", "The modes and the stiffness are kept as at 0 K, so above 300 K a real crystal's coefficient usually rises further than these do.", "The listed modes are at the volume of 0 K, and their Grüneisen parameters are for pressure from all sides. A single mode's is less sure than a group's, above all at a low frequency.", "Left out are defects, melting and other changes of phase, and any anharmonicity beyond the modes' shift with strain.", "The spins are held in their order of 0 K at every temperature, so the change of volume as that order is lost, as in Invar, is left out too, as is their heat capacity.", "Heat's excitation of an ion's low-lying d or f levels isn't calculated, so where such levels are unequally filled the axes can be far off.", "A mean coefficient is over the directions, and at one temperature unless a range is named. The bulk moduli are Reuss's bound. Those at 0 and 300 K are the static lattice's at those temperatures' volumes, so they have only the softening that comes from swelling. The modes are grouped by frequency, and their Grüneisen parameters are weighted by heat capacity. Those, the thermal pressures and any compliances are at the volume of 0 K with zero-point motion, and the mean coefficient is the thermal pressure over three times the modulus there.", "The remaining notes are on the crystal's structure and ground state.", "r²SCAN can choose the wrong magnetic order, or give one to a crystal that really has none."], "caution": "Some of these results are doubtful; see the notes after them.", "structure": {"cell": {"a": 8.683, "c": 5.543}, "sites": [["Cu", "4d", 0, 0.5, 0.25], ["As", "8h", 0.1587, 0.2035, 0], ["O", "8g", 0.2047, 0.7047, 0.25], ["O", "8h", 0.1222, 0.4039, 0]], "relaxed_in": "r²SCAN", "starting_structure": "a measured one from the Crystallography Open Database"}, "values": {"mean_linear_expansion_at_300_K_1e-6_per_K": 18.6, "expansion_by_axis_at_300_K_1e-6_per_K": {"a": 29, "b": 29, "c": -2.5}, "thermal_pressure_by_axis_at_300_K_MPa_per_K": {"a": 1.6, "b": 1.6, "c": 0.6}, "compliances_at_0_K_per_TPa": null, "mean_linear_expansion_by_temperature_1e-6_per_K": {"100 K": 14.7, "200 K": 17.4, "300 K": 18.6, "400 K": 19.2, "500 K": 19.5, "700 K": null, "1000 K": null, "1300 K": null}, "mean_linear_expansion_from_300_to_1000_K_1e-6_per_K": null, "fully_quasi_harmonic_expansion_at_300_K_1e-6_per_K": null, "mean_gruneisen_parameter_at_300_K": 0.73, "mean_frequency_by_third_of_the_modes_cm-1": {"lowest": 104, "middle": 314, "highest": 599}, "gruneisen_parameter_by_third_of_the_modes": {"lowest": 1.4, "middle": 0.3, "highest": 0.2}, "part_of_mean_expansion_by_third_of_the_modes_1e-6_per_K": {"lowest": 15.2, "middle": 2.3, "highest": 1.1}, "thermal_pressure_at_300_K_MPa_per_K": 1.6, "zero_point_swelling_percent_of_volume": 0.67, "volume_at_300_K_Å3_per_atom": 15.22, "density_at_300_K_g_per_cm3": 4.32, "static_bulk_modulus_GPa": 30, "bulk_modulus_at_0_K_GPa": null, "bulk_modulus_at_300_K_GPa": null, "heat_capacity_at_constant_pressure_at_300_K_J_per_K_mol_atoms": 19.6, "specific_heat_at_300_K_J_per_g_K": 0.495, "calculated_wavevectors": [{"at": "X", "percent_of_zone": 50.0, "modes_as_cm-1_and_gruneisen_parameter": [[34, 0.6], [34, 0.6], [34, 3.5], [34, 3.5], [50, 4.1], [50, 4.1], [55, 1.3], [55, 1.3], [60, 3.5], [60, 3.5], [71, 3.2], [71, 3.2], [74, 0.0], [74, 0.0], [102, 1.2], [102, 1.2], [123, 1.2], [123, 1.2], [123, 0.2], [123, 0.2], [133, 1.2], [133, 1.2], [134, 1.1], [134, 1.1], [168, 0.2], [168, 0.2], [176, 0.1], [176, 0.1], [189, 0.14], [189, 0.14], [194, 1.17], [194, 1.17], [228, -0.02], [228, -0.02], [254, 0.3], [254, 0.3], [255, 0.27], [255, 0.27], [261, 0.02], [261, 0.02], [270, 0.22], [270, 0.22], [316, 0.15], [316, 0.15], [381, 0.32], [381, 0.32], [385, 0.35], [385, 0.35], [401, -0.17], [401, -0.17], [412, 0.31], [412, 0.31], [429, 0.36], [429, 0.36], [434, 0.2], [434, 0.2], [449, 0.41], [449, 0.41], [481, 0.3], [481, 0.3], [482, 0.3], [482, 0.3], [494, 0.32], [494, 0.32], [510, 0.0], [510, 0.0], [526, 0.37], [526, 0.37], [562, 0.02], [562, 0.02], [569, 0.12], [569, 0.12], [586, 0.32], [586, 0.32], [630, 0.23], [630, 0.23], [718, 0.19], [718, 0.19], [749, 0.1], [749, 0.1], [773, 0.15], [773, 0.15], [779, 0.13], [779, 0.13]]}, {"at": "R", "percent_of_zone": 50.0, "modes_as_cm-1_and_gruneisen_parameter": [[49, 3.6], [49, 3.6], [51, 4.1], [51, 4.1], [63, 0.8], [63, 0.8], [65, 1.1], [65, 1.1], [80, 1.8], [80, 1.8], [80, 2.1], [80, 2.1], [113, 0.5], [113, 0.5], [114, 0.5], [114, 0.5], [128, 1.3], [128, 1.3], [128, 1.1], [128, 1.1], [162, 0.7], [162, 0.7], [163, 0.6], [163, 0.6], [182, 0.01], [182, 0.01], [182, -0.03], [182, -0.03], [196, 0.29], [196, 0.29], [197, 0.32], [197, 0.32], [219, 0.22], [219, 0.22], [219, 0.23], [219, 0.23], [255, 0.19], [255, 0.19], [257, 0.22], [257, 0.22], [265, 0.19], [265, 0.19], [266, 0.21], [266, 0.21], [392, 0.18], [392, 0.18], [394, 0.18], [394, 0.18], [404, 0.4], [404, 0.4], [406, 0.38], [406, 0.38], [454, 0.09], [454, 0.09], [456, 0.14], [456, 0.14], [465, 0.28], [465, 0.28], [469, 0.36], [469, 0.36], [506, 0.15], [506, 0.15], [507, 0.17], [507, 0.17], [552, 0.12], [552, 0.12], [552, 0.12], [552, 0.12], [572, 0.25], [572, 0.25], [574, 0.29], [574, 0.29], [631, 0.05], [631, 0.05], [642, 0.14], [642, 0.14], [725, 0.1], [725, 0.1], [741, 0.16], [741, 0.16], [752, 0.16], [752, 0.16], [760, 0.17], [760, 0.17]]}]}, "measured": ["Measured: density 4.49 g/cm³ (trippkeite, single crystal).", "Measured: volume 14.69 Å³/atom (diffraction)."], "ground_state": {"method": "r²SCAN", "program": "dft", "energy_above_hull_meV_per_atom": 0, "magnetic_order": "ferromagnetic"}, "notes_on_the_results": {"notes": ["As a check, another set that samples the zone more coarsely (2 special wavevectors, in supercells of up to 56 atoms) gives a mean coefficient of 17.2 × 10⁻⁶/K and a mean Grüneisen parameter of 0.68, both at 300 K. Along an axis the two sets' coefficients differ by up to 2.6 × 10⁻⁶/K. Both sets were chosen from the lattice alone, since none of the learned potentials could guide the choice.", "By 700 K its length along an axis has changed by over 1.7%, beyond which this first-order theory isn't trusted. At face value, and if the crystal stays solid, its mean coefficients in 10⁻⁶/K are 19.8 at 700 K, 20.0 at 1000 K, 20.1 at 1300 K and an average of 19.6 from 300 to 1000 K, none of which is counted as a result.", "The full quasi-harmonic approximation, which lets the crystal soften as it swells, gives 25.7 × 10⁻⁶/K, which differs by over 15%, and so isn't counted as a result. In our test on alkali halides it was 30 to 60% above measurement in PBEsol, and 10 to 25% in r²SCAN, while the first-order value was within 10% in both. Here the full approximation takes each frequency as a straight line in the strain. In our test on seven cubic crystals, a fifth to a third of its rise over the first-order value came from that simplification.", "In the coarser set of wavevectors, the Grüneisen parameters of the groups of modes differ by up to 0.13, and their mean frequencies by up to 1%.", "Modes with a negative Grüneisen parameter cancel under 1% of what the rest adds to the mean coefficient. In the coarser set that share is 1%.", "The bulk modulus changes far more steeply with the volume than a crystal's usually does. So only the static one is counted as a result, and the coefficients, which are divided by that at 0 K, are less sure.", "In DFT the crystal has no imaginary mode at the wavevectors that were calculated for these numbers, at the volume that it has at rest. But in the learned potential PET-OMat, which relaxes the structure in place of DFT, the crystal has an imaginary mode of 21i cm⁻¹ at rest or under a slight strain. None of the distortions that DFT tried, which a separate search in learned potentials chose and which were frozen in with nothing relaxed, lowers its energy by as much as 0.3 meV per atom. If it has a very soft mode after all, so few wavevectors miss what that adds.", "A separate calculation of its harmonic spectrum, by frozen waves, found no imaginary mode at its own wavevectors.", "The remaining notes are on the crystal's structure and ground state.", "Without a U, the gap in r²SCAN of a compound with moments on an open d shell can be several times too narrow."]}, "run_times": {"this_property": ["The learned potential PET-OMat, relaxation, and quasi-harmonic phonons in supercells (28-atom unit cell): 6.5 min on 4 vCPUs (AMD EPYC).", "The learned potential PET-OMat, search for soft phonons and shears in small supercells, with nothing relaxed (28-atom unit cell, 6 irreducible q-points): 56 s on 4 vCPUs (AMD EPYC).", "The learned potential PET-MAD, search for soft phonons and shears in small supercells, with nothing relaxed (28-atom unit cell, 6 irreducible q-points): 60 s on 4 vCPUs (AMD EPYC).", "r²SCAN single point, 23 runs (spin-polarised): from 9 s (28 atoms, 54 k-points) to 42 s (28 atoms, 128 k-points) on 16 vCPUs, summing to 7.2 min.", "r²SCAN single point, 152 runs (spin-polarised): from 11 s (28 atoms, 54 k-points) to 5.4 min (56 atoms, 30 k-points) on 16 vCPUs, summing to 4.0 h.", "Together these used 66 vCPU-hours."]}}